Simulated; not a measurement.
{"formula": "UCl3·7H2O", "space_group": "P-1", "property": "Bader charges", "method": {"name": "r²SCAN+rVV10, with Bader's analysis of the density", "program": "our DFT code", "known_error": "In our tests on over 100 crystals, our DFT code's and VASP's mean charges of an element differed by 0.01 e in the median, and by about 0.3 e at most, in perchlorates, where our DFT code's match a calculation with all the electrons."}, "notes": ["A Bader charge is not an oxidation state: in a salt it's usually smaller, and in an alloy it also counts how the atoms share the space.", "Our own script averages the atoms' charges, and gives any maximum of the density on a bond between two like atoms of a non-metal or metalloid to those atoms.", "The values leave out spin–orbit coupling.", "The remaining notes are on the crystal's structure and ground state.", "A partly filled 5f shell has several states in r²SCAN, and a calculation can end in one that is up to 0.1 eV per atom above the lowest, with another gap and another ranking of the magnetic orders.", "The ground state's moments on uranium are the spins alone, without the orbital moments that spin–orbit coupling brings. The real moments on uranium, and their order, may be quite different, or they may vanish.", "r²SCAN puts the filled 5f levels of uranium too high and the empty ones too low, so the real gap may be much wider than r²SCAN's, as it was by 1.5 to 2 eV in our tests of three dioxides.", "With spin–orbit coupling a gap in r²SCAN+rVV10 is usually too narrow, so it needn't be nearer the real one than the gap without.", "r²SCAN+rVV10 can choose the wrong magnetic order, or give one to a crystal that really has none."], "caution": "The crystal's structure or ground state is in some doubt; see the notes after the results.", "values": {"mean_charges_e": {"U": 2.33, "O": -1.25, "H": 0.62, "Cl": -0.75}, "mean_basin_volumes_Å3": {"U": 18.6, "O": 16.9, "H": 2.1, "Cl": 31.8}}, "structure": {"cell": {"a": 7.817, "b": 8.183, "c": 9.137, "alpha": 69.97, "beta": 73.01, "gamma": 80.85}, "sites": [["U", "2i", 0.2179, 0.1822, 0.3245], ["O", "2i", 0.0286, 0.422, 0.172], ["O", "2i", 0.0583, 0.0785, 0.1667], ["O", "2i", 0.22, 0.4566, 0.3878], ["O", "2i", 0.2361, 0.0871, 0.6195], ["O", "2i", 0.3838, 0.3573, 0.0482], ["O", "2i", 0.4514, 0.9928, 0.187], ["O", "2i", 0.4745, 0.7771, 0.665], ["H", "2i", -0.0068, 0.1552, 0.0892], ["H", "2i", 0.0904, 0.5394, 0.774], ["H", "2i", 0.0875, 0.5295, 0.1063], ["H", "2i", 0.1249, 0.0372, 0.6955], ["H", "2i", 0.1192, 0.9832, 0.1233], ["H", "2i", 0.1998, 0.5728, 0.3165], ["H", "2i", 0.2642, 0.4716, 0.4713], ["H", "2i", 0.2646, 0.1755, 0.6573], ["H", "2i", 0.3546, 0.3679, 0.9479], ["H", "2i", 0.3831, 0.8731, 0.6498], ["H", "2i", 0.4331, 0.6789, 0.651], ["H", "2i", 0.4403, 0.9563, 0.8902], ["H", "2i", 0.4808, 0.8681, 0.2288], ["H", "2i", 0.4854, 0.6541, 0.9777], ["Cl", "2i", 0.1528, 0.8171, 0.4854], ["Cl", "2i", 0.2103, 0.774, 0.0449], ["Cl", "2i", 0.3464, 0.385, 0.7107]], "relaxed_in": "r²SCAN+rVV10", "starting_structure": "a calculated one from the Materials Project"}, "ground_state": {"method": "r²SCAN+rVV10", "program": "our DFT code", "energy_above_hull_meV_per_atom": 0, "magnetic_order": "ferromagnetic", "kind_of_order_is_decided_in_this_method": false}, "notes_on_the_results": {"notes": ["The remaining notes are on the crystal's structure and ground state.", "The magnetic order is undecided, since the lowest states are too close to rank with confidence."]}, "run_times": {"this_property": ["Our DFT code, r²SCAN+rVV10 single point with Bader charges (50 atoms, 96 k-points, spin-polarised): 5.5 min on 16 vCPUs (AMD EPYC)."]}}